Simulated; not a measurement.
{"series": "Core levels after adsorption of NbCl5 on hydroxylated amorphous oxides", "what_changes": "the oxide", "about": "These values are gathered from the members' own records, and the series may have further members that aren't given here. A pair of members is compared in the methods that have both. The methods disagree on it if two put it in opposite orders, each by more than any stated margin, and it's otherwise too close to tell if one is within that margin. Signs are counted likewise. A percentage is null where the mean size is within the margin. Agreement between methods doesn't show that they're right.", "quantities": [{"quantity": "Nb 3d5/2 binding energy from the clean face's vacuum level, in eV", "methods_and_checks": ["Plane-wave PAW DFT in VASP 6.6.1, as the difference of total energies with and without a core hole, corrected on a surface for the hole's periodic images. Each functional takes the same structure, which r²SCAN+rVV10 in our DFT code relaxed, mostly from a learned potential's proposal. Each element's binding energies are tied to one measured line, so the functionals' agreement on their size shows little, and it's their changes between members that test them. The runs have a frozen core, and on our test molecules r²SCAN's 2p shifts of Al, Si, P and S were on average 6 to 7% larger than all-electron PySCF's, by up to 0.6 eV, and some metals' were off by as large a share or more. A small shift whose initial- and final-state parts nearly cancel can be off by a larger one. A member with unlike atoms of an element gives the sort that its note names. Unless the quantity names an element, that atom can be of another element from one member to the next, as the one that binds comes first. Outside metals each face has its own zero, its vacuum level, so a change of binding energy between faces includes that of their potentials, and spectra wouldn't show it as it stands. Members can differ in their site and coverage, and their own records have the known errors."], "members": [{"member": "amorphous Al₂O₃ with 7.2 OH per nm²", "note": "3d5/2 of Nb in NbCl5, bonded to 5 Cl, and to O of the surface; its own record has a doubt; its sort is unchecked against measurements. Its energy was slow to settle, probably as electrons drifted into a level that the hole pulls down, so every functional's value may include some or all of that transfer. Its values, but for PBEsol's, are from a second start, which stops sooner, with less transfer of electrons, and where a transfer is real the first may be the better.", "r²SCAN": 213.06, "HSE06": 213.19, "PBEsol": 212.36}, {"member": "amorphous SiO₂ with 4.1 OH per nm²", "note": "3d5/2 of Nb in NbCl5, bonded to 5 Cl, and to O of the surface; its sort is unchecked against measurements", "r²SCAN": 213.8, "HSE06": 213.85, "PBEsol": 213.15}, {"member": "amorphous HfO₂ with 6.7 OH per nm²", "note": "3d5/2 of Nb in NbCl5, bonded to 5 Cl, and to O of the surface; its own record has a doubt; its sort is unchecked against measurements. Its energy was slow to settle, probably as electrons drifted into a level that the hole pulls down, so every functional's value may include some or all of that transfer.", "r²SCAN": 212.03, "HSE06": 212.13, "PBEsol": 211.43}], "agreement": {"margin": 0.1, "all methods": {"on_each_member's_sign": {"agree": 3, "disagree": 0}, "on_each_pair's_order": {"agree": 3, "disagree": 0}}, "HSE06 against r²SCAN": {"on_each_member's_sign": {"agree": 3, "disagree": 0}, "on_each_pair's_order": {"agree": 3, "disagree": 0}, "mean_difference": 0.0933, "mean_absolute_difference_as_percent_of_the_mean_size": 0.0, "mean_absolute_difference_in_changes_between_members_as_percent_of_their_mean_size": 4.5}, "PBEsol against r²SCAN": {"on_each_member's_sign": {"agree": 3, "disagree": 0}, "on_each_pair's_order": {"agree": 3, "disagree": 0}, "mean_difference": -0.65, "mean_absolute_difference_as_percent_of_the_mean_size": 0.3, "mean_absolute_difference_in_changes_between_members_as_percent_of_their_mean_size": 5.6}}}, {"quantity": "shift from free NbCl5's Nb bonded to 5 Cl, in eV", "methods_and_checks": ["Plane-wave PAW DFT in VASP 6.6.1, as the difference of total energies with and without a core hole, corrected on a surface for the hole's periodic images. Each functional takes the same structure, which r²SCAN+rVV10 in our DFT code relaxed, mostly from a learned potential's proposal. Each element's binding energies are tied to one measured line, so the functionals' agreement on their size shows little, and it's their changes between members that test them. The runs have a frozen core, and on our test molecules r²SCAN's 2p shifts of Al, Si, P and S were on average 6 to 7% larger than all-electron PySCF's, by up to 0.6 eV, and some metals' were off by as large a share or more. A small shift whose initial- and final-state parts nearly cancel can be off by a larger one. A member with unlike atoms of an element gives the sort that its note names. Unless the quantity names an element, that atom can be of another element from one member to the next, as the one that binds comes first. Outside metals each face has its own zero, its vacuum level, so a change of binding energy between faces includes that of their potentials, and spectra wouldn't show it as it stands. Members can differ in their site and coverage, and their own records have the known errors."], "members": [{"member": "amorphous Al₂O₃ with 7.2 OH per nm²", "note": "3d5/2 of Nb in NbCl5, bonded to 5 Cl, and to O of the surface; counted from free NbCl5's Nb bonded to 5 Cl; its own record has a doubt; its sort is unchecked against measurements. Its energy was slow to settle, probably as electrons drifted into a level that the hole pulls down, so every functional's value may include some or all of that transfer. Its values, but for PBEsol's, are from a second start, which stops sooner, with less transfer of electrons, and where a transfer is real the first may be the better.", "r²SCAN": -1.65, "HSE06": -1.52, "PBEsol": -1.77}, {"member": "amorphous SiO₂ with 4.1 OH per nm²", "note": "3d5/2 of Nb in NbCl5, bonded to 5 Cl, and to O of the surface; counted from free NbCl5's Nb bonded to 5 Cl; its sort is unchecked against measurements", "r²SCAN": -0.91, "HSE06": -0.86, "PBEsol": -0.98}, {"member": "amorphous HfO₂ with 6.7 OH per nm²", "note": "3d5/2 of Nb in NbCl5, bonded to 5 Cl, and to O of the surface; counted from free NbCl5's Nb bonded to 5 Cl; its own record has a doubt; its sort is unchecked against measurements. Its energy was slow to settle, probably as electrons drifted into a level that the hole pulls down, so every functional's value may include some or all of that transfer.", "r²SCAN": -2.68, "HSE06": -2.58, "PBEsol": -2.71}], "agreement": {"margin": 0.1, "all methods": {"on_each_member's_sign": {"agree": 3, "disagree": 0}, "on_each_pair's_order": {"agree": 3, "disagree": 0}}, "HSE06 against r²SCAN": {"on_each_member's_sign": {"agree": 3, "disagree": 0}, "on_each_pair's_order": {"agree": 3, "disagree": 0}, "mean_difference": 0.0933, "mean_absolute_difference_as_percent_of_the_mean_size": 5.3, "mean_absolute_difference_in_changes_between_members_as_percent_of_their_mean_size": 4.5}, "PBEsol against r²SCAN": {"on_each_member's_sign": {"agree": 3, "disagree": 0}, "on_each_pair's_order": {"agree": 3, "disagree": 0}, "mean_difference": -0.0733, "mean_absolute_difference_as_percent_of_the_mean_size": 4.2, "mean_absolute_difference_in_changes_between_members_as_percent_of_their_mean_size": 5.1}}}, {"quantity": "Cl 2p3/2 binding energy from the clean face's vacuum level, in eV", "methods_and_checks": ["Plane-wave PAW DFT in VASP 6.6.1, as the difference of total energies with and without a core hole, corrected on a surface for the hole's periodic images. Each functional takes the same structure, which r²SCAN+rVV10 in our DFT code relaxed, mostly from a learned potential's proposal. Each element's binding energies are tied to one measured line, so the functionals' agreement on their size shows little, and it's their changes between members that test them. The runs have a frozen core, and on our test molecules r²SCAN's 2p shifts of Al, Si, P and S were on average 6 to 7% larger than all-electron PySCF's, by up to 0.6 eV, and some metals' were off by as large a share or more. A small shift whose initial- and final-state parts nearly cancel can be off by a larger one. A member with unlike atoms of an element gives the sort that its note names. Unless the quantity names an element, that atom can be of another element from one member to the next, as the one that binds comes first. Outside metals each face has its own zero, its vacuum level, so a change of binding energy between faces includes that of their potentials, and spectra wouldn't show it as it stands. Members can differ in their site and coverage, and their own records have the known errors."], "members": [{"member": "amorphous Al₂O₃ with 7.2 OH per nm²", "note": "2p3/2 of Cl in NbCl5, bonded to Nb; its sort is unchecked against measurements", "r²SCAN": 204.05, "HSE06": 204.14, "PBEsol": 204.01}, {"member": "amorphous SiO₂ with 4.1 OH per nm²", "note": "2p3/2 of Cl in NbCl5, bonded to Nb; the mean of 4 at 204.48 and 1 at 205.05 in r²SCAN; its sort is unchecked against measurements", "r²SCAN": 204.6, "HSE06": 204.65, "PBEsol": 204.57}, {"member": "amorphous HfO₂ with 6.7 OH per nm²", "note": "2p3/2 of Cl in NbCl5, bonded to Nb, and to Hf of the surface; its sort is unchecked against measurements", "r²SCAN": 203.17, "HSE06": 203.23, "PBEsol": 203.17}], "agreement": {"margin": 0.1, "all methods": {"on_each_member's_sign": {"agree": 3, "disagree": 0}, "on_each_pair's_order": {"agree": 3, "disagree": 0}}, "HSE06 against r²SCAN": {"on_each_member's_sign": {"agree": 3, "disagree": 0}, "on_each_pair's_order": {"agree": 3, "disagree": 0}, "mean_difference": 0.0667, "mean_absolute_difference_as_percent_of_the_mean_size": 0.0, "mean_absolute_difference_in_changes_between_members_as_percent_of_their_mean_size": 2.8}, "PBEsol against r²SCAN": {"on_each_member's_sign": {"agree": 3, "disagree": 0}, "on_each_pair's_order": {"agree": 3, "disagree": 0}, "mean_difference": -0.0233, "mean_absolute_difference_as_percent_of_the_mean_size": 0.0, "mean_absolute_difference_in_changes_between_members_as_percent_of_their_mean_size": 2.8}}}, {"quantity": "shift from free NbCl5's Cl bonded to Nb, in eV", "methods_and_checks": ["Plane-wave PAW DFT in VASP 6.6.1, as the difference of total energies with and without a core hole, corrected on a surface for the hole's periodic images. Each functional takes the same structure, which r²SCAN+rVV10 in our DFT code relaxed, mostly from a learned potential's proposal. Each element's binding energies are tied to one measured line, so the functionals' agreement on their size shows little, and it's their changes between members that test them. The runs have a frozen core, and on our test molecules r²SCAN's 2p shifts of Al, Si, P and S were on average 6 to 7% larger than all-electron PySCF's, by up to 0.6 eV, and some metals' were off by as large a share or more. A small shift whose initial- and final-state parts nearly cancel can be off by a larger one. A member with unlike atoms of an element gives the sort that its note names. Unless the quantity names an element, that atom can be of another element from one member to the next, as the one that binds comes first. Outside metals each face has its own zero, its vacuum level, so a change of binding energy between faces includes that of their potentials, and spectra wouldn't show it as it stands. Members can differ in their site and coverage, and their own records have the known errors."], "members": [{"member": "amorphous Al₂O₃ with 7.2 OH per nm²", "note": "2p3/2 of Cl in NbCl5, bonded to Nb; counted from free NbCl5's Cl bonded to Nb (the mean of 5 such atoms, at 205.83 eV in r²SCAN, which lie from 205.43 to 206.10); its sort is unchecked against measurements", "r²SCAN": -1.78, "HSE06": -1.74, "PBEsol": -1.83}, {"member": "amorphous SiO₂ with 4.1 OH per nm²", "note": "2p3/2 of Cl in NbCl5, bonded to Nb; the mean of 4 at -1.35 and 1 at -0.78 in r²SCAN; counted from free NbCl5's Cl bonded to Nb (the mean of 5 such atoms, at 205.83 eV in r²SCAN, which lie from 205.43 to 206.10); its sort is unchecked against measurements", "r²SCAN": -1.23, "HSE06": -1.23, "PBEsol": -1.27}, {"member": "amorphous HfO₂ with 6.7 OH per nm²", "note": "2p3/2 of Cl in NbCl5, bonded to Nb, and to Hf of the surface; counted from free NbCl5's Cl bonded to Nb (the mean of 5 such atoms, at 205.83 eV in r²SCAN, which lie from 205.43 to 206.10); its sort is unchecked against measurements", "r²SCAN": -2.66, "HSE06": -2.64, "PBEsol": -2.67}], "agreement": {"margin": 0.1, "all methods": {"on_each_member's_sign": {"agree": 3, "disagree": 0}, "on_each_pair's_order": {"agree": 3, "disagree": 0}}, "HSE06 against r²SCAN": {"on_each_member's_sign": {"agree": 3, "disagree": 0}, "on_each_pair's_order": {"agree": 3, "disagree": 0}, "mean_difference": 0.02, "mean_absolute_difference_as_percent_of_the_mean_size": 1.1, "mean_absolute_difference_in_changes_between_members_as_percent_of_their_mean_size": 2.8}, "PBEsol against r²SCAN": {"on_each_member's_sign": {"agree": 3, "disagree": 0}, "on_each_pair's_order": {"agree": 3, "disagree": 0}, "mean_difference": -0.0333, "mean_absolute_difference_as_percent_of_the_mean_size": 1.8, "mean_absolute_difference_in_changes_between_members_as_percent_of_their_mean_size": 2.8}}}, {"quantity": "shift from the substrate's own line, of a surface atom that the species has changed, in eV", "methods_and_checks": ["Plane-wave PAW DFT in VASP 6.6.1, as the difference of total energies with and without a core hole, corrected on a surface for the hole's periodic images. Each functional takes the same structure, which r²SCAN+rVV10 in our DFT code relaxed, mostly from a learned potential's proposal. Each element's binding energies are tied to one measured line, so the functionals' agreement on their size shows little, and it's their changes between members that test them. The runs have a frozen core, and on our test molecules r²SCAN's 2p shifts of Al, Si, P and S were on average 6 to 7% larger than all-electron PySCF's, by up to 0.6 eV, and some metals' were off by as large a share or more. A small shift whose initial- and final-state parts nearly cancel can be off by a larger one. A member with unlike atoms of an element gives the sort that its note names. Unless the quantity names an element, that atom can be of another element from one member to the next, as the one that binds comes first. Outside metals each face has its own zero, its vacuum level, so a change of binding energy between faces includes that of their potentials, and spectra wouldn't show it as it stands. Members can differ in their site and coverage, and their own records have the known errors."], "members": [{"member": "amorphous Al₂O₃ with 7.2 OH per nm²", "note": "1s of surface O bonded to H and Al, and to Nb of the species; its sort is unchecked against measurements", "r²SCAN": 1.33, "HSE06": 1.4, "PBEsol": 1.26}, {"member": "amorphous SiO₂ with 4.1 OH per nm²", "note": "1s of surface O bonded to H and Si, and to Nb of the species; its sort is unchecked against measurements", "r²SCAN": 0.37, "HSE06": 0.43, "PBEsol": 0.34}, {"member": "amorphous HfO₂ with 6.7 OH per nm²", "note": "4f7/2 of surface Hf bonded to 6 O, and to Cl of the species; its sort is unchecked against measurements", "r²SCAN": 0.76, "HSE06": 0.82, "PBEsol": 0.66}], "agreement": {"margin": 0.1, "all methods": {"on_each_member's_sign": {"agree": 3, "disagree": 0}, "on_each_pair's_order": {"agree": 3, "disagree": 0}}, "HSE06 against r²SCAN": {"on_each_member's_sign": {"agree": 3, "disagree": 0}, "on_each_pair's_order": {"agree": 3, "disagree": 0}, "mean_difference": 0.0633, "mean_absolute_difference_as_percent_of_the_mean_size": 7.7, "mean_absolute_difference_in_changes_between_members_as_percent_of_their_mean_size": 1.0}, "PBEsol against r²SCAN": {"on_each_member's_sign": {"agree": 3, "disagree": 0}, "on_each_pair's_order": {"agree": 3, "disagree": 0}, "mean_difference": -0.0667, "mean_absolute_difference_as_percent_of_the_mean_size": 8.1, "mean_absolute_difference_in_changes_between_members_as_percent_of_their_mean_size": 7.3}}}]}